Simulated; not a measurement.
{"material": "In₀.₁₈₇₅Ga₀.₈₁₂₅As₀.₇₅Sb₀.₂₅/CdS on InP(110)", "family": "junctions between semiconductors of different families", "design": {"substrate": "InP", "face": "110", "first": "In0.1875Ga0.8125As0.75Sb0.25", "second": "CdS"}, "junction": "In₀.₁₈₇₅Ga₀.₈₁₂₅As₀.₇₅Sb₀.₂₅/CdS on InP(110)", "substrate": "InP", "face": "110", "method": "VASP. Each layer is strained to the substrate's lattice and relaxed in r²SCAN+rVV10. Its band edges are HSE06's, plus the shift that spin–orbit coupling gives the valence edge in r²SCAN. A superlattice of the two, relaxed in r²SCAN, lines them up. An alloy's conduction edge is the centre of its lowest unfolded valley. Its valence edge comes from the centre of its cell's three top levels, split again by the standard three-band formula, with its parents' calculated splitting under this strain and the cell's own strength of spin–orbit coupling.", "check_against_measurements": {"summary": "Against 14 measured junctions between families, the barrier for holes missed by 0.38 eV on average and by up to 0.75. Ten have germanium or its tin alloy as one side, six of them from one laboratory, and all ten steps came out too large in size. Only two join a III–V to a II–VI, and both came out about 0.2 eV too small. The other two, with silicon and copper chloride, came out 0.6 eV too small, and silicon-rich layers were left out of these rules after that was seen. Ten were measured on (001), where the offset depends on the interface's make-up, and all were calculated on (110). Barriers for electrons missed by 0.34 on average, their changes were no better than predicting none, and the gaps weren't scored.", "properties": {"barrier for holes": {"bar": "missed, with values 0.38 eV off on average against a bar of 0.34, though its error in a change is 0.17 where predicting no change has 0.49", "least_change_taken_as_resolved": "0.65 eV"}}, "failed": {"barrier for electrons": "an error in a change of 0.34 eV, against a bar of 0.17 and 0.33 for predicting no change"}}, "limits": "The atoms are at rest and the interfaces abrupt. Each layer is taken as coherent and uniform, whether or not it could be grown so. This method's gaps are mostly too small, by up to about 0.3 eV in cubic III–V compounds, 0.5 in cubic II–VI ones and 0.9 in ZnO, so it can close a narrow gap that is really open. Real interfaces between families mix and dope each other, which is left out. Against the centre of the top levels in cells of 256 atoms, in r²SCAN without spin–orbit coupling, an alloy's valence edge was mostly within 0.04 eV, but up to 0.12 too low in alloys of very unlike anions, whose highest, partly localised level lay up to 0.18 above it. The small cell also mixes the valleys, so the conduction edge can lie 0.3 eV above the cell's lowest level, and is then uncertain by about 0.1.", "definition": "A barrier is the step in energy that a carrier meets in passing from the first layer into the second, as the mean of the superlattice's two interfaces. For electrons it is the second layer's conduction edge less the first's, and for holes the first layer's valence edge less the second's.", "barriers_eV": {"HSE06": {"electrons": -0.137, "holes": 1.57}, "HSE06 with spin–orbit coupling": {"electrons": -0.137, "holes": 1.685}}, "alignment_as_calculated": "of type II, with electrons in the second layer and holes in the first, whose edges lie 0.40 eV apart (within the method's error of touching), though its smaller barrier is near enough to zero for the method's error to change the type", "first_layer": {"material": "In0.1875Ga0.8125As0.75Sb0.25", "cell": "one special quasirandom structure of 32 atoms", "unstrained_a_by_Vegards_law_A": 5.846, "mean_strain_in_plane_percent": 0.67, "strain_along_growth_axis_percent": -0.4, "mean_tensile_stress_in_plane_GPa": 0.8, "mean_bond_lengths_A": {"Ga–As": 2.482, "Ga–Sb": 2.619, "In–As": 2.627, "In–Sb": 2.741}, "band_gap_eV": {"HSE06": 0.661, "HSE06 with spin–orbit coupling": 0.538}, "HSE06_valleys_above_conduction_edge_eV": {"Γ": [0.0], "L": [0.56, 0.56, 0.68, 0.65], "Δ": [1.1, 1.09, 1.06], "X": [1.16, 1.15, 1.1]}, "splitting_of_top_two_valence_bands_from_its_parents_under_this_strain_eV": 0.051, "small_cells_own_highest_level_above_the_valence_edge_eV": 0.043, "structure_before_relaxing": {"cell_A": [[8.323, 0.0, 0.0], [0.0, 11.77, 0.0], [0.0, 0.0, 8.235]], "symbols": ["Ga", "As", "In", "As", "Ga", "Sb", "In", "Sb", "Ga", "As", "In", "As", "Ga", "Sb", "Ga", "As", "Ga", "As", "Ga", "As", "Ga", "As", "Ga", "As", "Ga", "As", "Ga", "As", "Ga", "Sb", "Ga", "As"], "positions_A": [[0.0, 0.0, 1.029], [0.0, 1.471, 3.088], [2.081, 2.942, 3.088], [2.081, 4.414, 1.029], [0.0, 0.0, 5.147], [0.0, 1.471, 7.205], [2.081, 2.942, 7.205], [2.081, 4.414, 5.147], [0.0, 5.885, 1.029], [0.0, 7.356, 3.088], [2.081, 8.828, 3.088], [2.081, 10.299, 1.029], [0.0, 5.885, 5.147], [0.0, 7.356, 7.205], [2.081, 8.828, 7.205], [2.081, 10.299, 5.147], [4.161, 0.0, 1.029], [4.161, 1.471, 3.088], [6.242, 2.942, 3.088], [6.242, 4.414, 1.029], [4.161, 0.0, 5.147], [4.161, 1.471, 7.205], [6.242, 2.942, 7.205], [6.242, 4.414, 5.147], [4.161, 5.885, 1.029], [4.161, 7.356, 3.088], [6.242, 8.828, 3.088], [6.242, 10.299, 1.029], [4.161, 5.885, 5.147], [4.161, 7.356, 7.205], [6.242, 8.828, 7.205], [6.242, 10.299, 5.147]]}, "structure_after_relaxing": {"cell_A": [[8.323, 0.0, 0.0], [0.0, 11.77, 0.0], [0.0, 0.0, 8.234]], "symbols": ["Ga", "As", "In", "As", "Ga", "Sb", "In", "Sb", "Ga", "As", "In", "As", "Ga", "Sb", "Ga", "As", "Ga", "As", "Ga", "As", "Ga", "As", "Ga", "As", "Ga", "As", "Ga", "As", "Ga", "Sb", "Ga", "As"], "positions_A": [[-0.059, -0.097, 1.11], [-0.114, 1.363, 3.072], [2.077, 2.796, 3.014], [2.09, 4.566, 1.102], [-0.044, -0.078, 5.059], [-0.094, 1.406, 7.214], [2.189, 2.947, 7.305], [2.084, 4.562, 5.1], [-0.058, 5.838, 1.099], [-0.127, 7.322, 3.071], [2.091, 8.79, 3.088], [2.096, 10.407, 0.994], [-0.158, 5.904, 5.072], [-0.028, 7.418, 7.216], [2.081, 8.998, 7.202], [2.097, 10.409, 5.178], [4.227, -0.026, 1.034], [4.269, 1.368, 3.075], [6.233, 2.882, 3.081], [6.221, 4.366, 1.061], [4.215, -0.01, 5.141], [4.29, 1.39, 7.218], [6.166, 2.999, 7.209], [6.216, 4.363, 5.113], [4.211, 5.854, 1.119], [4.286, 7.33, 3.07], [6.229, 8.815, 3.069], [6.229, 10.282, 1.074], [4.301, 5.923, 5.054], [4.185, 7.414, 7.217], [6.24, 8.999, 7.216], [6.232, 10.281, 5.098]]}}, "second_layer": {"material": "CdS", "cell": "four atoms", "unstrained_a_by_Vegards_law_A": 5.863, "mean_strain_in_plane_percent": 0.38, "strain_along_growth_axis_percent": -0.43, "mean_tensile_stress_in_plane_GPa": 0.3, "mean_bond_lengths_A": {"Cd–S": 2.541}, "band_gap_eV": {"HSE06": 2.094, "HSE06 with spin–orbit coupling": 2.087}, "HSE06_valleys_above_conduction_edge_eV": {"Γ": [-0.0], "L": [1.93, 1.93, 1.98, 1.98], "X": [2.35, 2.35, 2.36], "Δ": [2.46, 2.46, 2.47]}, "r2SCAN_splitting_of_top_two_valence_bands_eV": 0.024, "structure_before_relaxing": {"cell_A": [[4.161, 0.0, 0.0], [0.0, 5.885, 0.0], [0.0, 0.0, 4.136]], "symbols": ["Cd", "S", "Cd", "S"], "positions_A": [[0.0, 0.0, 1.034], [0.0, 1.471, 3.102], [2.081, 2.942, 3.102], [2.081, 4.414, 1.034]]}, "structure_after_relaxing": {"cell_A": [[4.161, 0.0, 0.0], [0.0, 5.885, 0.0], [0.0, 0.0, 4.128]], "symbols": ["Cd", "S", "Cd", "S"], "positions_A": [[0.0, -0.005, 1.032], [-0.0, 1.477, 3.096], [2.081, 2.937, 3.096], [2.081, 4.419, 1.032]]}}, "superlattice_before_relaxing": {"cell_A": [[8.323, 0.0, 0.0], [0.0, 11.77, 0.0], [0.0, 0.0, 32.98]], "symbols": ["Ga", "As", "In", "As", "Ga", "Sb", "In", "Sb", "Ga", "As", "In", "As", "Ga", "Sb", "Ga", "As", "Ga", "As", "Ga", "As", "Ga", "As", "Ga", "As", "Ga", "As", "Ga", "As", "Ga", "Sb", "Ga", "As", "Ga", "As", "In", "As", "Ga", "Sb", "In", "Sb", "Ga", "As", "In", "As", "Ga", "Sb", "Ga", "As", "Ga", "As", "Ga", "As", "Ga", "As", "Ga", "As", "Ga", "As", "Ga", "As", "Ga", "Sb", "Ga", "As", "Cd", "S", "Cd", "S", "Cd", "S", "Cd", "S", "Cd", "S", "Cd", "S", "Cd", "S", "Cd", "S", "Cd", "S", "Cd", "S", "Cd", "S", "Cd", "S", "Cd", "S", "Cd", "S", "Cd", "S", "Cd", "S", "Cd", "S", "Cd", "S", "Cd", "S", "Cd", "S", "Cd", "S", "Cd", "S", "Cd", "S", "Cd", "S", "Cd", "S", "Cd", "S", "Cd", "S", "Cd", "S", "Cd", "S", "Cd", "S", "Cd", "S", "Cd", "S"], "positions_A": [[8.264, 11.673, 1.11], [8.208, 1.363, 3.072], [2.077, 2.796, 3.014], [2.09, 4.566, 1.102], [8.279, 11.692, 5.059], [8.228, 1.406, 7.214], [2.189, 2.947, 7.305], [2.084, 4.562, 5.1], [8.264, 5.838, 1.099], [8.195, 7.322, 3.071], [2.091, 8.79, 3.088], [2.096, 10.407, 0.994], [8.165, 5.904, 5.072], [8.295, 7.418, 7.216], [2.081, 8.998, 7.202], [2.097, 10.409, 5.178], [4.227, 11.744, 1.034], [4.269, 1.368, 3.075], [6.233, 2.882, 3.081], [6.221, 4.366, 1.061], [4.215, 11.76, 5.141], [4.29, 1.39, 7.218], [6.166, 2.999, 7.209], [6.216, 4.363, 5.113], [4.211, 5.854, 1.119], [4.286, 7.33, 3.07], [6.229, 8.815, 3.069], [6.229, 10.282, 1.074], [4.301, 5.923, 5.054], [4.185, 7.414, 7.217], [6.24, 8.999, 7.216], [6.232, 10.281, 5.098], [8.264, 11.673, 9.344], [8.208, 1.363, 11.306], [2.077, 2.796, 11.248], [2.09, 4.566, 9.337], [8.279, 11.692, 13.293], [8.228, 1.406, 15.448], [2.189, 2.947, 15.539], [2.084, 4.562, 13.334], [8.264, 5.838, 9.333], [8.195, 7.322, 11.305], [2.091, 8.79, 11.322], [2.096, 10.407, 9.228], [8.165, 5.904, 13.306], [8.295, 7.418, 15.45], [2.081, 8.998, 15.436], [2.097, 10.409, 13.412], [4.227, 11.744, 9.268], [4.269, 1.368, 11.309], [6.233, 2.882, 11.315], [6.221, 4.366, 9.295], [4.215, 11.76, 13.375], [4.29, 1.39, 15.452], [6.166, 2.999, 15.443], [6.216, 4.363, 13.347], [4.211, 5.854, 9.353], [4.286, 7.33, 11.304], [6.229, 8.815, 11.303], [6.229, 10.282, 9.308], [4.301, 5.923, 13.288], [4.185, 7.414, 15.451], [6.24, 8.999, 15.45], [6.232, 10.281, 13.332], [0.0, 11.765, 17.5], [0.0, 1.477, 19.564], [2.081, 2.937, 19.564], [2.081, 4.419, 17.5], [0.0, 11.765, 21.628], [0.0, 1.477, 23.692], [2.081, 2.937, 23.692], [2.081, 4.419, 21.628], [0.0, 11.765, 25.756], [0.0, 1.477, 27.82], [2.081, 2.937, 27.82], [2.081, 4.419, 25.756], [0.0, 11.765, 29.884], [0.0, 1.477, 31.948], [2.081, 2.937, 31.948], [2.081, 4.419, 29.884], [0.0, 5.88, 17.5], [0.0, 7.362, 19.564], [2.081, 8.822, 19.564], [2.081, 10.304, 17.5], [0.0, 5.88, 21.628], [0.0, 7.362, 23.692], [2.081, 8.822, 23.692], [2.081, 10.304, 21.628], [0.0, 5.88, 25.756], [0.0, 7.362, 27.82], [2.081, 8.822, 27.82], [2.081, 10.304, 25.756], [0.0, 5.88, 29.884], [0.0, 7.362, 31.948], [2.081, 8.822, 31.948], [2.081, 10.304, 29.884], [4.161, 11.765, 17.5], [4.161, 1.477, 19.564], [6.242, 2.937, 19.564], [6.242, 4.419, 17.5], [4.161, 11.765, 21.628], [4.161, 1.477, 23.692], [6.242, 2.937, 23.692], [6.242, 4.419, 21.628], [4.161, 11.765, 25.756], [4.161, 1.477, 27.82], [6.242, 2.937, 27.82], [6.242, 4.419, 25.756], [4.161, 11.765, 29.884], [4.161, 1.477, 31.948], [6.242, 2.937, 31.948], [6.242, 4.419, 29.884], [4.161, 5.88, 17.5], [4.161, 7.362, 19.564], [6.242, 8.822, 19.564], [6.242, 10.304, 17.5], [4.161, 5.88, 21.628], [4.161, 7.362, 23.692], [6.242, 8.822, 23.692], [6.242, 10.304, 21.628], [4.161, 5.88, 25.756], [4.161, 7.362, 27.82], [6.242, 8.822, 27.82], [6.242, 10.304, 25.756], [4.161, 5.88, 29.884], [4.161, 7.362, 31.948], [6.242, 8.822, 31.948], [6.242, 10.304, 29.884]]}, "superlattice_after_relaxing": {"cell_A": [[8.323, 0.0, 0.0], [0.0, 11.77, 0.0], [0.0, 0.0, 32.98]], "symbols": ["Ga", "As", "In", "As", "Ga", "Sb", "In", "Sb", "Ga", "As", "In", "As", "Ga", "Sb", "Ga", "As", "Ga", "As", "Ga", "As", "Ga", "As", "Ga", "As", "Ga", "As", "Ga", "As", "Ga", "Sb", "Ga", "As", "Ga", "As", "In", "As", "Ga", "Sb", "In", "Sb", "Ga", "As", "In", "As", "Ga", "Sb", "Ga", "As", "Ga", "As", "Ga", "As", "Ga", "As", "Ga", "As", "Ga", "As", "Ga", "As", "Ga", "Sb", "Ga", "As", "Cd", "S", "Cd", "S", "Cd", "S", "Cd", "S", "Cd", "S", "Cd", "S", "Cd", "S", "Cd", "S", "Cd", "S", "Cd", "S", "Cd", "S", "Cd", "S", "Cd", "S", "Cd", "S", "Cd", "S", "Cd", "S", "Cd", "S", "Cd", "S", "Cd", "S", "Cd", "S", "Cd", "S", "Cd", "S", "Cd", "S", "Cd", "S", "Cd", "S", "Cd", "S", "Cd", "S", "Cd", "S", "Cd", "S", "Cd", "S", "Cd", "S", "Cd", "S"], "positions_A": [[8.284, 11.828, 1.047], [8.212, 1.556, 2.99], [2.081, 3.0, 2.931], [2.078, 4.665, 0.923], [8.277, 11.869, 4.984], [8.225, 1.587, 7.143], [2.186, 3.13, 7.269], [2.089, 4.738, 5.046], [8.292, 5.958, 1.074], [8.206, 7.507, 3.001], [2.087, 8.978, 3.113], [2.078, 10.539, 1.011], [8.165, 6.077, 5.0], [8.297, 7.592, 7.15], [2.081, 9.175, 7.185], [2.099, 10.6, 5.18], [4.2, 11.816, 1.084], [4.27, 1.557, 3.036], [6.238, 3.076, 3.088], [6.244, 4.544, 1.104], [4.217, 11.949, 5.099], [4.289, 1.576, 7.172], [6.164, 3.182, 7.191], [6.213, 4.547, 5.106], [4.192, 5.947, 1.059], [4.278, 7.513, 2.964], [6.237, 9.008, 3.045], [6.245, 10.431, 1.052], [4.301, 6.111, 4.965], [4.186, 7.592, 7.143], [6.243, 9.175, 7.195], [6.23, 10.455, 5.08], [8.27, 11.856, 9.279], [8.216, 1.546, 11.242], [2.077, 2.996, 11.269], [2.091, 4.737, 9.317], [8.278, 11.879, 13.228], [8.219, 1.518, 15.409], [2.172, 3.035, 15.497], [2.085, 4.769, 13.372], [8.271, 6.015, 9.27], [8.202, 7.506, 11.233], [2.095, 8.972, 11.307], [2.098, 10.583, 9.207], [8.159, 6.103, 13.232], [8.293, 7.559, 15.394], [2.083, 9.082, 15.337], [2.099, 10.602, 13.395], [4.224, 11.926, 9.211], [4.266, 1.557, 11.236], [6.238, 3.057, 11.274], [6.225, 4.55, 9.264], [4.217, 11.951, 13.284], [4.292, 1.557, 15.328], [6.176, 3.1, 15.322], [6.226, 4.552, 13.295], [4.21, 6.031, 9.28], [4.286, 7.508, 11.23], [6.232, 8.993, 11.271], [6.231, 10.467, 9.278], [4.315, 6.114, 13.217], [4.192, 7.559, 15.386], [6.242, 9.12, 15.381], [6.232, 10.468, 13.299], [-0.005, 11.625, 17.575], [-0.008, 1.295, 19.668], [2.082, 2.728, 19.674], [2.095, 4.31, 17.68], [-0.005, 11.569, 21.717], [-0.005, 1.29, 23.767], [2.082, 2.743, 23.746], [2.077, 4.246, 21.704], [-0.004, 11.576, 25.832], [-0.004, 1.281, 27.902], [2.081, 2.733, 27.826], [2.08, 4.242, 25.793], [0.004, 11.566, 29.971], [-0.009, 1.32, 32.046], [2.079, 2.86, 32.02], [2.08, 4.228, 29.868], [-0.019, 5.769, 17.491], [-0.005, 7.185, 19.622], [2.083, 8.638, 19.516], [2.117, 10.177, 17.438], [-0.008, 5.704, 21.688], [-0.004, 7.181, 23.753], [2.08, 8.645, 23.692], [2.077, 10.11, 21.609], [-0.006, 5.701, 25.825], [-0.003, 7.174, 27.9], [2.081, 8.637, 27.838], [2.081, 10.117, 25.773], [0.002, 5.687, 29.971], [-0.011, 7.201, 32.055], [2.081, 8.749, 32.085], [2.082, 10.105, 29.911], [4.181, 11.747, 17.402], [4.161, 1.283, 19.594], [6.233, 2.749, 19.509], [6.206, 4.24, 17.396], [4.161, 11.572, 21.663], [4.164, 1.282, 23.733], [6.239, 2.761, 23.689], [6.243, 4.223, 21.6], [4.163, 11.585, 25.817], [4.164, 1.277, 27.901], [6.24, 2.751, 27.849], [6.241, 4.226, 25.777], [4.155, 11.576, 29.987], [4.17, 1.32, 32.078], [6.243, 2.871, 32.084], [6.241, 4.228, 29.918], [4.165, 5.821, 17.518], [4.162, 7.189, 19.662], [6.237, 8.633, 19.551], [6.212, 10.172, 17.489], [4.166, 5.691, 21.709], [4.162, 7.181, 23.762], [6.239, 8.646, 23.71], [6.24, 10.11, 21.631], [4.165, 5.7, 25.83], [4.162, 7.174, 27.9], [6.24, 8.639, 27.851], [6.239, 10.116, 25.786], [4.157, 5.685, 29.966], [4.171, 7.198, 32.046], [6.24, 8.738, 32.06], [6.238, 10.12, 29.913]]}, "run_times": ["r²SCAN+rVV10 relaxation of a strained layer in VASP, 2 runs (4 to 32 atoms): 118 to 2,533 s each on 16 vCPUs (AMD EPYC).", "r²SCAN and HSE06 levels of a strained layer in VASP, 2 runs (4 to 32 atoms): 110 to 3,859 s each on 16 vCPUs (AMD EPYC).", "r²SCAN levels of a strained layer, without and with spin–orbit coupling, in VASP, 2 runs (4 to 32 atoms): 64 to 849 s each on 16 vCPUs (AMD EPYC).", "r²SCAN relaxation of the superlattice in VASP, 2 runs (128 atoms): 1,861 to 4,989 s each on 60 vCPUs (AMD EPYC, Intel Xeon)."]}